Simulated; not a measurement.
{"formula": "AgBi2InS5", "space_group": "Cmc2_1", "property": "spin–orbit splittings at the band edges", "method": {"name": "r²SCAN with spin–orbit coupling", "program": "dft", "known_error": "In our tests on 11 semiconductors with no atom heavier than tellurium, r²SCAN's split-off energies were typically 5% under the measured ones (in Carrier and Wei, arXiv:cond-mat/0403409), while its gaps are usually too narrow, and its spin splittings have had only one test against measurement (Sakano et al., arXiv:1205.3005)."}, "notes": ["The bands, and so the gap, were made self-consistent with spin–orbit coupling, with no atom moved.", "Coordinates of k are in the reciprocal axes of the conventional cell.", "The remaining notes are on the crystal's structure and ground state.", "r²SCAN puts Cu's and Ag's filled d levels too high, so such a compound's gap is typically 0.6 to 1.1 eV too narrow, and can close.", "With spin–orbit coupling a gap in r²SCAN is usually too narrow, so it needn't be nearer the real one than the gap without."], "structure": {"cell": {"a": 3.923, "b": 17.691, "c": 12.714}, "sites": [["Ag", "4a", 0, 0.0124, 0], ["Bi", "4a", 0, 0.347, 0.2778], ["Bi", "4a", 0, 0.4047, 0.7338], ["In", "4a", 0, 0.2937, 0.9828], ["S", "4a", 0, 0.0033, 0.6972], ["S", "4a", 0, 0.1453, 0.924], ["S", "4a", 0, 0.2064, 0.329], ["S", "4a", 0, 0.2192, 0.6136], ["S", "4a", 0, 0.4347, 0.9328]], "relaxed_in": "r²SCAN", "starting_structure": "a calculated one from the Alexandria database"}, "values": {"r²SCAN_gap_without_the_coupling_eV": 1.31, "r²SCAN_gap_with_the_coupling_eV": 0.97, "valence_top_at": "Γ", "conduction_bottom_at": "near k = (0, 0.62, 0)", "valence_spin_splitting_meV": 0, "valence_spin_splitting_coefficient_α_eV_Å": "under 0.05", "conduction_spin_splitting_meV": 130, "conduction_spin_splitting_coefficient_α_eV_Å": 0.85}, "ground_state": {"method": "r²SCAN", "program": "dft", "energy_above_hull_meV_per_atom": 46, "magnetic_order": "none"}, "notes_on_the_results": {"notes": ["Without the coupling, neither edge is a threefold level that lies clear of the other bands, so no split-off energy is given.", "Spins at the valence edge: the band's two branches lie within 1 meV of each other. Near Γ they have no splitting that is linear in k, or one with a coefficient under 0.05 eV Å. The fit gives about 0.015, which is too small to be resolved here.", "Spins at the conduction edge: the band's two branches lie 131 meV apart. The edge lies 0.133 Å⁻¹ from the zone-boundary point k = (0, 1, 0), where time reversal makes them meet, and 51 meV lower than the band there. Near that point they part by 2αk, with a linear coefficient α of 0.85 eV Å along [1 0 0], 0.65 along [0 1 0], and next to nothing at right angles to both. The edge's offset is partly in a direction with less splitting, and parts the levels only as 0.101 Å⁻¹ would at the largest α. The spins circle round the point at right angles to k, in Rashba's pattern. Their component along any one axis makes up at most 61% of their squared length, with each direction of k weighted by its splitting squared. Rashba's pattern makes up 99% of the spins' squared length, with the same weights."]}, "run_times": {"this_property": ["r²SCAN+SOC single point with band energies (18 atoms, 24 k-points, with a search for the band edges over many further k-points): 96 s on 16 vCPUs (AMD EPYC)."]}}